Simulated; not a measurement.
{"material": "amorphous AlGaO₃ on monolayer MoTe₂", "family": "amorphous insulators on monolayer channels", "design": {"channel": "MoTe2", "host": "Al", "guest": "Ga", "share": 0.5, "nitrogen": 0}, "what": "one cell of amorphous AlGaO₃", "formula": "Al25Ga25O75", "method": "Quenched from the melt with the learned potential PET-MAD, which also gave the vibrations, and relaxed with its cell in r²SCAN (our DFT code). The gap with vibrations is from one snapshot, so its difference from the gap at rest is noisy. A gap is at Γ. It passes over one filled level for every 20 anions, and up to as many empty ones that are spread over fewer than ten atoms. The optical permittivity is from r²SCAN in VASP.", "check_against_measurements": {"summary": "This method failed its check, against 20 barriers for holes by photoemission on MoS₂ and WS₂ of one or more layers. A change of insulator was 1.31 eV off (root mean square), where 0.5 was allowed and predicting no change gives 1.28. The values were 1.0 eV off, and the worst, one each of TiO₂ and ZnO, 2.5 eV. Three changes of channel on silica were 0.95 eV off, against 0.57. Six conduction edges by internal photoemission were from 0.4 eV too low to 1.4 eV too high. These figures are from before hydrogen was tethered to the anions in the melt. The channel's gap, which the barrier for electrons subtracts, is unchecked, as are the density, the permittivity and the bonds.", "properties": {}}, "caveats": ["By our own rule, a cell is partly crystallised if its cations' strongest Bragg peak is over half a perfect crystal's. Glassy ones have 0.15 to 0.4 of it, and some lie between.", "The hybrid's gaps of these glasses can miss those of real films by about 2 eV either way. Silica's is 9.9 eV against a measured 8.9 (Afanas'ev and Stesmans, 2000)."], "quench_ps": 13.8, "partly_crystallised": false, "density_g_cm3": 3.943, "optical_permittivity_zz": 2.984, "gap_ev": {"r2scan": 3.376, "hse06": 4.514, "dielectric_dependent_pbe0": 6.115, "dielectric_dependent_pbe0_with_vibrations": 5.763}, "cations": {"Al": {"anions_around": 4.52, "median_bond_angstrom": 1.808}, "Ga": {"anions_around": 4.52, "median_bond_angstrom": 1.894}}, "largest_force_left_ev_angstrom": 0.012, "structure_from_learned_potential": {"lattice_angstrom": [[11.579, 0.0, 0.0], [0.0, 11.579, 0.0], [0.0, 0.0, 11.579]], "sites_fractional": [["Ga", 0.1261, 0.1367, 0.9329], ["O", 0.5521, 0.6299, 0.2815], ["O", 0.8143, 0.2231, 0.8313], ["O", 0.0177, 0.6834, 0.2962], ["O", 0.5184, 0.9807, 0.582], ["O", 0.3417, 0.1106, 0.629], ["O", 0.123, 0.9737, 0.92], ["Ga", 0.2747, 0.1932, 0.7433], ["O", 0.2621, 0.5649, 0.7539], ["O", 0.4972, 0.8427, 0.3203], ["O", 0.8911, 0.463, 0.9891], ["O", 0.3315, 0.3403, 0.7379], ["O", 0.0571, 0.9482, 0.2794], ["O", 0.3456, 0.3965, 0.9855], ["Al", 0.4966, 0.1222, 0.6354], ["O", 0.5154, 0.2565, 0.552], ["Ga", 0.4634, 0.9081, 0.0068], ["Al", 0.0443, 0.1591, 0.6454], ["Ga", 0.496, 0.8391, 0.653], ["Ga", 0.933, 0.7331, 0.4319], ["O", 0.9542, 0.857, 0.0672], ["Ga", 0.7796, 0.0936, 0.5007], ["Ga", 0.0308, 0.877, 0.6827], ["Al", 0.6476, 0.2292, 0.8556], ["Ga", 0.3859, 0.3659, 0.5827], ["Ga", 0.5072, 0.4459, 0.9815], ["Al", 0.2736, 0.7207, 0.0904], ["O", 0.647, 0.4187, 0.3639], ["O", 0.992, 0.0285, 0.7052], ["Al", 0.6275, 0.5043, 0.2389], ["Al", 0.5844, 0.2823, 0.4138], ["Al", 0.8946, 0.7042, 0.8454], ["O", 0.8009, 0.6874, 0.5107], ["O", 0.8033, 0.4322, 0.568], ["Ga", 0.8029, 0.8166, 0.1085], ["Ga", 0.4776, 0.6969, 0.4125], ["Al", 0.2952, 0.4475, 0.846], ["O", 0.6485, 0.5155, 0.9406], ["O", 0.2902, 0.0394, 0.1769], ["O", 0.6857, 0.0004, 0.3927], ["Ga", 0.6671, 0.9697, 0.799], ["O", 0.6109, 0.9359, 0.9486], ["Al", 0.234, 0.883, 0.8735], ["O", 0.6598, 0.7666, 0.121], ["Ga", 0.8491, 0.1981, 0.0035], ["O", 0.3713, 0.9331, 0.8885], ["Al", 0.7722, 0.5573, 0.0153], ["O", 0.2775, 0.2849, 0.5031], ["O", 0.8126, 0.9953, 0.8606], ["O", 0.1155, 0.1179, 0.5228], ["Ga", 0.8286, 0.3366, 0.7018], ["Al", 0.1805, 0.4435, 0.0927], ["O", 0.5227, 0.0086, 0.1307], ["Al", 0.4234, 0.3454, 0.2123], ["Al", 0.388, 0.2461, 0.9721], ["O", 0.1665, 0.4743, 0.3709], ["O", 0.1525, 0.4477, 0.9339], ["O", 0.3282, 0.6854, 0.3791], ["O", 0.4161, 0.515, 0.5743], ["Ga", 0.0543, 0.9898, 0.4363], ["O", 0.3881, 0.748, 0.7054], ["O", 0.4202, 0.7763, 0.0968], ["Al", 0.8554, 0.0923, 0.7461], ["Ga", 0.6173, 0.4976, 0.7831], ["O", 0.0467, 0.4759, 0.1669], ["O", 0.2242, 0.967, 0.4243], ["O", 0.6407, 0.8333, 0.7258], ["O", 0.9665, 0.1019, 0.9641], ["Al", 0.9629, 0.9482, 0.9336], ["Al", 0.5372, 0.7612, 0.1993], ["O", 0.9021, 0.21, 0.6301], ["O", 0.2303, 0.7434, 0.9455], ["O", 0.6911, 0.1611, 0.9956], ["O", 0.7605, 0.5149, 0.1614], ["O", 0.5149, 0.2406, 0.2864], ["Ga", 0.4398, 0.0971, 0.2338], ["O", 0.997, 0.5877, 0.4897], ["O", 0.1706, 0.8248, 0.7405], ["Al", 0.902, 0.4195, 0.156], ["O", 0.8203, 0.645, 0.7266], ["Ga", 0.7963, 0.3821, 0.4194], ["O", 0.7696, 0.9861, 0.1522], ["O", 0.2638, 0.5766, 0.1431], ["Ga", 0.8941, 0.5587, 0.6065], ["O", 0.8667, 0.2775, 0.132], ["O", 0.8633, 0.8273, 0.2803], ["O", 0.9076, 0.4305, 0.3219], ["Ga", 0.6961, 0.7139, 0.6265], ["O", 0.3912, 0.2159, 0.1197], ["Ga", 0.2199, 0.9336, 0.2692], ["O", 0.2983, 0.1565, 0.8951], ["O", 0.588, 0.6094, 0.684], ["Al", 0.8078, 0.9694, 0.3013], ["O", 0.1444, 0.2262, 0.0589], ["O", 0.9523, 0.8382, 0.8182], ["Al", 0.6575, 0.0304, 0.0612], ["O", 0.8202, 0.695, 0.9764], ["O", 0.0268, 0.628, 0.8433], ["O", 0.9471, 0.4388, 0.7353], ["O", 0.2564, 0.3545, 0.1961], ["O", 0.5248, 0.2919, 0.925], ["O", 0.2227, 0.1923, 0.3258], ["O", 0.6713, 0.354, 0.754], ["O", 0.5772, 0.1164, 0.77], ["Al", 0.4169, 0.6004, 0.6994], ["Al", 0.2334, 0.1908, 0.1722], ["O", 0.4235, 0.0678, 0.3915], ["Ga", 0.0053, 0.4728, 0.879], ["Al", 0.2443, 0.3421, 0.3638], ["O", 0.5225, 0.4409, 0.1417], ["Al", 0.0223, 0.8161, 0.2085], ["O", 0.7516, 0.0429, 0.6455], ["O", 0.3857, 0.4237, 0.3421], ["O", 0.0052, 0.8546, 0.5251], ["Ga", 0.5358, 0.9548, 0.4235], ["O", 0.1819, 0.8061, 0.1755], ["O", 0.8981, 0.0436, 0.4056], ["Ga", 0.1726, 0.6774, 0.8081], ["Ga", 0.2928, 0.5556, 0.3075], ["Al", 0.0295, 0.5307, 0.3346], ["O", 0.4543, 0.5118, 0.833], ["O", 0.7294, 0.234, 0.4423], ["Al", 0.2705, 0.1175, 0.4654], ["O", 0.1184, 0.2044, 0.7704], ["O", 0.5645, 0.7656, 0.5222]]}, "structure_after_r2scan": {"lattice_angstrom": [[11.7, 0.032, 0.071], [0.032, 11.866, 0.146], [0.071, 0.146, 10.975]], "sites_fractional": [["Ga", 0.1342, 0.1363, 0.9252], ["O", 0.5509, 0.6269, 0.3], ["O", 0.8145, 0.2233, 0.8313], ["O", 0.0144, 0.6809, 0.2773], ["O", 0.5153, 0.9832, 0.5992], ["O", 0.3327, 0.1171, 0.6195], ["O", 0.1265, 0.975, 0.9144], ["Ga", 0.2625, 0.2297, 0.7091], ["O", 0.2684, 0.5707, 0.747], ["O", 0.4872, 0.8585, 0.3027], ["O", 0.8903, 0.4711, 0.9887], ["O", 0.3494, 0.3558, 0.7353], ["O", 0.0662, 0.9406, 0.2685], ["O", 0.341, 0.3962, 0.99], ["Al", 0.485, 0.1253, 0.6396], ["O", 0.5031, 0.2635, 0.5533], ["Ga", 0.465, 0.9085, 0.0036], ["Al", 0.0425, 0.1567, 0.6333], ["Ga", 0.4968, 0.8432, 0.6718], ["Ga", 0.9243, 0.7335, 0.421], ["O", 0.9557, 0.8558, 0.064], ["Ga", 0.7785, 0.0923, 0.4968], ["Ga", 0.0308, 0.8809, 0.6765], ["Al", 0.6455, 0.2328, 0.8587], ["Ga", 0.387, 0.3882, 0.5625], ["Ga", 0.5055, 0.4442, 0.9881], ["Al", 0.2849, 0.7148, 0.0859], ["O", 0.6412, 0.4141, 0.3726], ["O", 0.9931, 0.0297, 0.704], ["Al", 0.6215, 0.5054, 0.2466], ["Al", 0.5854, 0.278, 0.4167], ["Al", 0.9011, 0.7064, 0.8461], ["O", 0.7922, 0.6845, 0.5034], ["O", 0.8001, 0.4345, 0.5675], ["Ga", 0.8037, 0.8108, 0.1131], ["Ga", 0.4665, 0.6606, 0.4446], ["Al", 0.2967, 0.453, 0.8437], ["O", 0.6473, 0.5173, 0.9479], ["O", 0.2911, 0.0386, 0.1828], ["O", 0.6823, 0.9938, 0.4011], ["Ga", 0.675, 0.9741, 0.7873], ["O", 0.6111, 0.9338, 0.9397], ["Al", 0.2367, 0.8854, 0.8653], ["O", 0.6633, 0.7556, 0.1314], ["Ga", 0.8521, 0.1932, 0.0068], ["O", 0.3718, 0.9375, 0.8805], ["Al", 0.7704, 0.5611, 0.0202], ["O", 0.2453, 0.3191, 0.5419], ["O", 0.8146, 0.9964, 0.8715], ["O", 0.1147, 0.1065, 0.5095], ["Ga", 0.8339, 0.3357, 0.7017], ["Al", 0.1877, 0.4412, 0.0908], ["O", 0.5202, 0.0173, 0.1174], ["Al", 0.4171, 0.3371, 0.2241], ["Al", 0.3832, 0.2495, 0.9649], ["O", 0.1603, 0.4759, 0.3756], ["O", 0.1538, 0.4477, 0.9268], ["O", 0.3306, 0.6803, 0.3698], ["O", 0.4261, 0.5408, 0.5627], ["Ga", 0.0494, 0.984, 0.4271], ["O", 0.3924, 0.7495, 0.7264], ["O", 0.4277, 0.7695, 0.0891], ["Al", 0.8615, 0.0958, 0.7536], ["Ga", 0.6237, 0.4988, 0.7833], ["O", 0.0506, 0.4728, 0.1619], ["O", 0.2244, 0.9472, 0.4307], ["O", 0.6487, 0.8332, 0.7259], ["O", 0.9712, 0.1043, 0.9562], ["Al", 0.9657, 0.9522, 0.9309], ["Al", 0.536, 0.7558, 0.2087], ["O", 0.9028, 0.2102, 0.6218], ["O", 0.2327, 0.7458, 0.9389], ["O", 0.6932, 0.1623, 0.0027], ["O", 0.7556, 0.5102, 0.1701], ["O", 0.5139, 0.2347, 0.2898], ["Ga", 0.4423, 0.0915, 0.2358], ["O", 0.9908, 0.5936, 0.4841], ["O", 0.1724, 0.8294, 0.7273], ["Al", 0.9066, 0.4169, 0.1524], ["O", 0.8197, 0.6428, 0.7324], ["Ga", 0.793, 0.3783, 0.4165], ["O", 0.7666, 0.975, 0.1482], ["O", 0.2675, 0.5719, 0.1382], ["Ga", 0.8898, 0.5573, 0.6065], ["O", 0.8721, 0.2781, 0.1334], ["O", 0.8591, 0.8252, 0.2892], ["O", 0.9102, 0.4286, 0.3228], ["Ga", 0.6977, 0.7171, 0.6284], ["O", 0.3856, 0.2158, 0.1223], ["Ga", 0.2307, 0.9196, 0.2684], ["O", 0.2956, 0.1723, 0.8739], ["O", 0.5898, 0.6138, 0.6844], ["Al", 0.801, 0.9617, 0.3041], ["O", 0.1466, 0.2176, 0.0624], ["O", 0.9514, 0.8398, 0.8159], ["Al", 0.659, 0.0266, 0.0529], ["O", 0.8262, 0.6942, 0.9841], ["O", 0.0323, 0.6316, 0.8333], ["O", 0.9482, 0.44, 0.7307], ["O", 0.2533, 0.3527, 0.2071], ["O", 0.524, 0.2956, 0.9315], ["O", 0.2452, 0.1927, 0.3447], ["O", 0.6762, 0.3586, 0.7588], ["O", 0.5788, 0.1257, 0.7692], ["Al", 0.4236, 0.6085, 0.7093], ["Al", 0.237, 0.186, 0.1798], ["O", 0.425, 0.0563, 0.4006], ["Ga", 0.0085, 0.4797, 0.8759], ["Al", 0.2313, 0.34, 0.3819], ["O", 0.5115, 0.4421, 0.156], ["Al", 0.0369, 0.8125, 0.1954], ["O", 0.7592, 0.0422, 0.6518], ["O", 0.3776, 0.4123, 0.3674], ["O", 0.9962, 0.8521, 0.5174], ["Ga", 0.5337, 0.9354, 0.4317], ["O", 0.1934, 0.7997, 0.1715], ["O", 0.8954, 0.0419, 0.3962], ["Ga", 0.1779, 0.6831, 0.7965], ["Ga", 0.2868, 0.5508, 0.3108], ["Al", 0.027, 0.5328, 0.3279], ["O", 0.4566, 0.5157, 0.8385], ["O", 0.7282, 0.2319, 0.4436], ["Al", 0.277, 0.0849, 0.4658], ["O", 0.1124, 0.2124, 0.7578], ["O", 0.546, 0.7747, 0.5209]]}, "run_times": ["r²SCAN and HSE06 on the channel in our DFT code, 2 runs (3 to 12 atoms): 17 to 235 s each on 16 vCPUs (AMD EPYC, Intel Xeon).", "melt, quench and vibrations of the glass with PET-MAD, 6 runs (125 atoms): 2,563 to 3,198 s each on 4 vCPUs (AMD EPYC).", "r²SCAN relaxation of the glass in our DFT code, 6 runs (125 atoms): 83 to 258 s each on 16 vCPUs (AMD EPYC).", "levels of the glass in our DFT code, once with HSE06 and twice with dielectric-dependent PBE0, 6 runs (125 atoms): 264 to 330 s each on 16 vCPUs (AMD EPYC).", "melt and quench of the film with PET-MAD, 16 runs (182 atoms): 2,465 to 5,825 s each on 4 vCPUs (AMD EPYC).", "relaxation of the sheet on the film with PET-MAD and D3, 16 runs (218 atoms): 410 to 1,453 s each on 4 vCPUs (AMD EPYC).", "r²SCAN+rVV10 relaxation of the stack in our DFT code, 16 runs (218 atoms): 96 to 310 s each on 16 vCPUs (AMD EPYC, Intel Xeon)."]}